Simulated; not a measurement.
{"title": "Cd dissolved in NbAl₃", "series": ["Cd in intermetallic compounds, on a host atom's site", "Guests in NbAl₃, on the Al site", "Guests in NbAl₃, on the Nb site"], "method": "Plane-wave PAW DFT in our DFT code, in a neutral periodic cell of the ideal crystal, of fixed size, at 0 K, with no zero-point energy or spin–orbit coupling. The learned potential PET-OMat-S 1.0 proposed starting structures, and gives none of the values. r²SCAN relaxed them with quicker settings: a 2×2×2 k-mesh, a smearing of 0.2 eV, coarser grids, larger cores for a host's late metals, and plane waves that fade out around 390 eV. r²SCAN's energies are single points at those structures, on a 6×6×5 mesh (interpolated from a coarser one) with that cutoff at 390 eV and a search for lower electronic and magnetic states, and are extrapolated from a smearing of 0.1 eV to none. PBEsol, RPBE and optB86b-vdW gave single points on the coarse mesh, with spin only where r²SCAN has moments and with those structures stretched to each one's own lattice, and take r²SCAN's correction for the mesh.", "definitions": "A solution energy is that of putting one guest atom in the crystal, and is positive where that costs energy. The guest comes from hexagonal close-packed Cd. A removed host atom goes to a reservoir at either of two limits. Each is where the host meets that pure element (body-centred cubic Nb; face-centred cubic Al) or, if that comes first, where the other element's vacancies cost nothing. Each method has its own limits, which are named as in r²SCAN. These are outer bounds, which ignore antisites, the host's other compounds and any that the guest would form. A relaxation volume is by how much the defect would swell the crystal at a fixed shape (which the bulk modulus also assumes), from the cell's pressure. The strain energy is roughly what that swelling would take off the solution energy, and hasn't been taken off. A route's highest saddle includes the making of any vacancy, and so is its activation energy in equilibrium, along its easiest direction. Routes and sites that aren't listed aren't compared, and may be lower.", "known_errors": "These solution energies haven't been checked against measurements. In compounds, activation energies were on average 51% off the measured ones, and 9 of 10 were too high. That misses our mark for the values. In tests, a final mesh 1.6 times as dense moved 9 solution energies by 0.03 eV on average (0.9% of their size, and 0.06 eV at most). Cells of twice the size moved 15 solution energies by 0.05 eV on average (1.4% of their size, and 0.19 eV at most). VASP in our DFT code's place moved 9 solution energies by 0.01 eV on average (0.3% of their size, and 0.03 eV at most).", "host": {"name": "NbAl₃", "structure": "TiAl₃ type", "space_group": "I4/mmm (139)", "r²SCAN lattice constants, Å": [3.835, 3.835, 8.579], "r²SCAN bulk modulus, GPa": 136, "supercell": "108 sites, at least 11.5 Å from their images", "formation energy, eV per atom": {"r²SCAN": -0.48, "PBEsol": -0.42, "RPBE": -0.42, "optB86b-vdW": -0.42}, "r²SCAN mean Bader charges, e": {"Nb": -0.58, "Al": 0.19}, "r²SCAN chemical potentials, in eV from the pure elements'": {"Nb-rich": {"Nb": 0.0, "Al": -0.64}, "Al-rich": {"Nb": -1.93, "Al": 0.0}}}, "sites": {"on the Nb site": {"solution energy, eV": {"against pure Nb": {"r²SCAN": 3.75, "PBEsol": 3.29, "RPBE": 3.37, "optB86b-vdW": 3.34}, "Nb-rich": {"r²SCAN": 3.75, "PBEsol": 3.29, "RPBE": 3.37, "optB86b-vdW": 3.34}, "Al-rich": {"r²SCAN": 1.82, "PBEsol": 1.59, "RPBE": 1.7, "optB86b-vdW": 1.66}}, "agreement": "r²SCAN, PBEsol, RPBE and optB86b-vdW put its value against pure Nb from 3.29 to 3.75 eV, a spread of 12% of r²SCAN's value.", "in r²SCAN": {"guest's nearest atoms' distances, Å": {"Al": [2.77, 2.78, 2.78, 2.78, 2.94, 2.94, 2.94, 2.94, 2.94, 2.94, 2.94, 2.94]}, "guest's Bader charge, e": -0.62, "guest's Bader volume, Å³": 20.9, "guest's moment, μB": 0.0, "relaxation volume, Å³": 7.6, "those distances in the perfect crystal, Å": {"Al": [2.71, 2.71, 2.71, 2.71, 2.88, 2.88, 2.88, 2.88, 2.88, 2.88, 2.88, 2.88]}, "guest's distance from the site, Å": 0.0, "largest move of a host atom, Å": 0.07, "strain energy of the fixed cell, eV": 0.01, "atoms around the guest (x y z from it, Å)": "Al -1.96 -1.96 0.00; Al 1.97 -1.96 0.00; Al -1.96 1.97 0.00; Al 1.96 1.96 0.00; Al 0.00 -1.98 2.17; Al 0.00 -1.98 -2.17; Al -1.98 0.00 -2.17; Al -1.98 0.00 2.17; Al 1.98 0.01 2.17; Al 1.98 0.01 -2.17; Al 0.00 1.99 -2.17; Al 0.00 1.99 2.17"}}, "on the Al site": {"solution energy, eV": {"against pure Al": {"r²SCAN": 1.28, "PBEsol": 1.04, "RPBE": 1.23, "optB86b-vdW": 1.11}, "Nb-rich": {"r²SCAN": 0.64, "PBEsol": 0.47, "RPBE": 0.67, "optB86b-vdW": 0.55}, "Al-rich": {"r²SCAN": 1.28, "PBEsol": 1.04, "RPBE": 1.23, "optB86b-vdW": 1.11}}, "agreement": "r²SCAN, PBEsol, RPBE and optB86b-vdW put its value against pure Al from 1.04 to 1.28 eV, a spread of 19% of r²SCAN's value.", "in r²SCAN": {"guest's nearest atoms' distances, Å": {"Al": [2.73, 2.73, 2.74, 2.74, 2.88, 2.88, 2.88, 2.88], "Nb": [2.94, 2.94, 2.94, 2.94]}, "guest's Bader charge, e": -0.93, "guest's Bader volume, Å³": 20.4, "guest's moment, μB": 0.0, "relaxation volume, Å³": 5.6, "those distances in the perfect crystal, Å": {"Al": [2.71, 2.71, 2.71, 2.71, 2.88, 2.88, 2.88, 2.88], "Nb": [2.88, 2.88, 2.88, 2.88]}, "guest's distance from the site, Å": 0.0, "largest move of a host atom, Å": 0.06, "strain energy of the fixed cell, eV": 0.01, "atoms around the guest (x y z from it, Å)": "Al -1.93 1.93 0.00; Al 1.94 1.93 0.00; Al -1.93 -1.93 0.00; Al 1.93 -1.93 0.00; Al 0.00 1.91 -2.15; Al 0.00 -1.91 -2.16; Al 1.91 0.00 2.16; Al -1.91 0.00 2.16; Nb 0.00 1.96 2.19; Nb 0.00 -1.96 2.19; Nb -1.96 0.00 -2.19; Nb 1.96 0.00 -2.19", "each Wyckoff site's energy over the lowest, with the quicker settings, eV": [["2b", 0.18], ["4d", 0.0]]}}}, "compared": {"Nb-rich": {"lowest of these sites": {"r²SCAN": "Al site", "PBEsol": "Al site", "RPBE": "Al site", "optB86b-vdW": "Al site"}, "each route's highest saddle over the guest on its lowest site, eV": {"by Al vacancies": {"r²SCAN": 2.88, "PBEsol": 2.75, "RPBE": 2.41, "optB86b-vdW": 2.58}}}, "Al-rich": {"lowest of these sites": {"r²SCAN": "Al site", "PBEsol": "Al site", "RPBE": "Al site", "optB86b-vdW": "Al site"}, "each route's highest saddle over the guest on its lowest site, eV": {"by Al vacancies": {"r²SCAN": 3.52, "PBEsol": 3.31, "RPBE": 2.97, "optB86b-vdW": 3.14}}}}, "run_times": ["r²SCAN relaxation of the perfect supercell, in our DFT code (108 atoms): 38 s on 16 vCPUs (AMD EPYC).", "r²SCAN single points at the full cutoff, on the fine mesh with a search for lower electronic states, and on the coarse mesh, in our DFT code, 3 runs (108 atoms): 24 to 32 s each on one H100.", "single points in PBEsol, RPBE, optB86b-vdW, in our DFT code, 3 runs (108 atoms): 9 to 12 s each on one H100.", "relaxations of a reference crystal or molecule in each functional, in our DFT code, 8 runs (1 to 4 atoms): 5 to 50 s each on 8 vCPUs (AMD EPYC, AMD EPYC 9755, Intel Xeon, Intel Xeon 6975P-C).", "a search for single sites' forms with the learned potential PET-OMat-S 1.0, which only proposes structures, 2 runs (108 atoms): 34 to 49 s each on 4 vCPUs (Intel Xeon).", "r²SCAN relaxations of one site, in our DFT code, 2 runs (108 atoms): 79 to 88 s each on 8 vCPUs (AMD EPYC 9755)."]}